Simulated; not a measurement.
{"formula": "MgTi2O2(PO4)2", "space_group": "P2_1/c", "property": "point defect", "of": {"defect": "Mg on Ti's site"}, "method": {"name": "HSE06 supercell at one k-point, with the atoms held where r²SCAN left them after a search in PBEsol, and corrected for its size", "program": "VASP 6.6.1, with our DFT code for the band gap and the permittivities, and pydefect 0.10.1 for the correction", "known_error": "This sort of defect wasn't checked systematically, but donors' levels deeper than 0.1 eV were 0.3 eV from measured ones on average, and anion vacancies' 0.5 eV."}, "notes": ["Charges from +2 to −2 were calculated, in a supercell of 90 atoms whose images lie 10.4 Å apart. There, at one mean-value k-point, away from Γ, VASP relaxed 16 defect structures with PBEsol, and then, with r²SCAN, the best at each charge that the defect held. A relaxation stops, often at its first step in the second functional, once it is predicted to gain under 4 meV more in the first or 8 meV in the second, and that gain is counted. One that runs out of steps may have up to 50 meV left. The size correction (after Kumagai and Oba) uses a static permittivity of 8.9 to 14.2 by axis.", "The remaining notes are on the crystal's structure and ground state.", "In a wide-gap oxide of Ti, V, Nb, Ta, Mo or W, the gap in r²SCAN is typically 0 to 15% below the measured edge of absorption, by our tests."], "caution": "Some of these results are doubtful; see the notes after them.", "values": {"stable_charges": null, "transition_levels": null}, "structure": {"cell": {"a": 7.36, "b": 7.404, "c": 7.323, "beta": 119.47}, "sites": [["Mg", "2a", 0, 0, 0], ["Ti", "4e", 0.2665, 0.2225, 0.793], ["P", "4e", 0.2444, 0.6216, 0.9947], ["O", "4e", 0.0593, 0.7481, 0.4134], ["O", "4e", 0.2139, 0.0034, 0.3136], ["O", "4e", 0.2313, 0.1607, 1.0015], ["O", "4e", 0.2592, 0.5083, 0.1768], ["O", "4e", 0.443, 0.7336, 0.0716]], "relaxed_in": "r²SCAN", "starting_structure": "a calculated one from the Materials Project"}, "ground_state": {"method": "r²SCAN", "program": "our DFT code", "energy_above_hull_meV_per_atom": 0, "magnetic_order": "none"}, "notes_on_the_results": {"notes": ["VASP then ran HSE06 on five of the defect's structures and on the perfect cell, with the atoms held. Those are the states that were stable in r²SCAN or might become so, and the hybrid hasn't tested any other charge. The valence-band top is the perfect cell's highest level, moved by r²SCAN's step from its k-point to the true top, and the gap of 5.1 eV is HSE06's by our DFT code.", "Its levels in HSE06 aren't settled, since not every run finished soundly.", "Counting from the valence-band top, the study from r²SCAN's energies, in the same gap, has (+1/−1) at 1.03 eV; (−1/−2) at 2.18 eV. Not all of that study's levels are settled.", "These further numbers aren't settled. By HSE06's own states, at +1, 0, −1 and −2, (+1/−1) lies 1.14 eV above the valence-band top, and (−1/−2) lies 2.27 eV above the valence-band top."]}, "run_times": {"this_property": ["Our DFT code, r²SCAN single point (30 atoms, 36 k-points): 15 s on 4 vCPUs (AMD EPYC).", "Our DFT code, HSE06 single point with band energies (30 atoms, 20 k-points, bands at 3 k-points): 1.8 min on 16 vCPUs (AMD EPYC).", "Our DFT code, r²SCAN single point with band energies (30 atoms, 64 k-points, bands at 4 k-points): 7 s on 16 vCPUs (AMD EPYC).", "Our DFT code, r²SCAN DFPT Γ-point phonons, permittivity and Born charges with their ground state (30 atoms, 36 k-points, further k-points of its own for the field's response): 82 s on 16 vCPUs (AMD EPYC).", "pydefect, finite-size charge corrections, 20 runs: 2 to 3 s each on 4 vCPUs (AMD EPYC), summing to 46 s.", "Its runs, timed or not, include those on the perfect crystal, and the semilocal search for the defect's structures."]}}